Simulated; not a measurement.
{"formula": "Zn2Ga5Al2", "space_group": "P-1", "property": "Bader charges", "method": {"name": "r²SCAN, with Bader's analysis of the density", "program": "our DFT code", "known_error": "In our tests on over 100 crystals, our DFT code's and VASP's mean charges of an element differed by 0.01 e in the median, and by about 0.3 e at most, in perchlorates, where our DFT code's match a calculation with all the electrons."}, "notes": ["Sites are numbered by element in the order of the structure's list, and are given only where an element's atoms differ by 0.05 e or more.", "A Bader charge is not an oxidation state: in a salt it's usually smaller, and in an alloy it also counts how the atoms share the space.", "Our own script averages the atoms' charges, and gives any maximum of the density on a bond between two like atoms of a non-metal or metalloid to those atoms.", "Electrons between the atoms, as in an electride, count as an atom's unless the density has a maximum there."], "values": {"mean_charges_e": {"Zn": -0.12, "Ga": -0.25, "Al": 0.74}, "charges_of_unlike_sites_e": {"Ga1": -0.3, "Ga2": -0.1, "Ga3": -0.37}, "mean_basin_volumes_Å3": {"Zn": 17.0, "Ga": 19.3, "Al": 13.2}}, "structure": {"cell": {"a": 4.812, "b": 5.576, "c": 6.192, "alpha": 94.62, "beta": 95.09, "gamma": 107.23}, "sites": [["Zn", "2i", 0.1563, 0.3997, 0.3606], ["Ga", "1a", 0, 0, 0], ["Ga", "2i", 0.3939, 0.7575, 0.8232], ["Ga", "2i", 0.3913, 0.2763, 0.7618], ["Al", "2i", 0.2047, 0.9088, 0.3974]], "relaxed_in": "r²SCAN", "starting_structure": "a calculated one from the Alexandria database"}, "ground_state": {"method": "r²SCAN", "program": "our DFT code", "energy_above_hull_meV_per_atom": 101, "magnetic_order": "none"}, "run_times": {"this_property": ["Our DFT code, r²SCAN single point with Bader charges (9 atoms, 576 k-points): 13 s on 16 vCPUs (AMD EPYC)."]}}